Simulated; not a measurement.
{"formula": "CaYPdGa", "space_group": "F-43m", "property": "optical response and colour of a metal", "method": {"name": "r²SCAN", "program": "dft", "known_error": "In our tests on 21 metals, its reflectance near 633 nm missed the measured one by 4 percentage points in the median, but by 19 to 28 in copper, TiN and AuAl₂, and in an earlier test by 38 in VN."}, "notes": ["The spectrum is that of independent particles, without local fields or spin–orbit coupling. The free electrons' damping isn't calculated, but taken as 0.1 eV. The transitions between bands are smeared by 0.1 eV, and their lifetimes, which would smooth peaks and dips, are left out.", "A reflectance is a flat surface's at normal incidence, and the colour is that of its mirror reflection in daylight. They and ε are means over polarisations. The film is free-standing and has that mean ε, and the sunlight is AM1.5G. The sphere is far smaller than the wavelength, and a value for a range is a mean over photon energy. The dip is the lowest clear local minimum from 390 to 750 nm, and its place is only rough.", "The lowest plasmon is taken as the first energy at which ε₁ rises through zero with an ε₂ under 2, or under 5 if that zero is sharp. The strongest peak of energy loss can lie far higher. Over 8 eV ε₁ often grazes zero, so the plasmon can be many eV wide, and another zero could have counted. Its energy hasn't been tested against measurement."], "values": {"unscreened_plasma_energy_of_free_electrons_eV": 5.63, "lowest_plasmon_eV": 11.68, "interband_onset_eV": null, "reflectance_percent": {"450 nm": 37, "550 nm": 31, "633 nm": 27, "650 nm": 28}, "permittivity_at_633_nm": {"ε1": 1.1, "ε2": 5.0}, "dip_in_reflectance": {"wavelength_nm": 630, "reflectance_percent": 27}, "interband_ε2": {"0.5 eV": 34, "0.75 eV": 11, "1 eV": 4.9, "1.25 eV": 3.7, "1.5 eV": 3.6, "2 eV": 5.0, "3 eV": 11, "5 eV": 7.1}, "colour_CIELAB": {"L*": 63, "a*": -2, "b*": -8, "C*": 8}, "sunlight_absorbed_by_an_opaque_piece_percent": 41, "daylight_through_a_10_nm_film_percent": 50, "absorption_of_a_small_sphere_in_water_um2_per_um3": {"400 to 700 nm": 21, "700 to 1350 nm": 14}, "mean_interband_ε2_from_800_to_2500_nm": 8.6}, "structure": {"cell": {"a": 7.098}, "sites": [["Ca", "4a", 0, 0, 0], ["Y", "4b", 0.5, 0.5, 0.5], ["Pd", "4c", 0.25, 0.25, 0.25], ["Ga", "4d", 0.75, 0.75, 0.75]], "relaxed_in": "r²SCAN", "starting_structure": "a calculated one from the Alexandria database"}, "ground_state": {"method": "r²SCAN", "program": "dft", "energy_above_hull_meV_per_atom": 111, "magnetic_order": "none"}, "notes_on_the_results": {"notes": ["The mean ε₁ first rises through zero at 1.89 eV, but with an ε₂ of 4.4 that is too damped to count as a plasmon. With such a loss a zero counts only if its width is under a fifth of its energy, and this one's width is 0.46 eV. The lowest zero that is sharp, or has little loss, is the plasmon at 11.68 eV.", "Up to 8 eV, the mean ε₂ of the transitions between bands has local peaks of 12 at 3.2 eV and 9.3 at 4.5 eV. It is already over 1 at 0.3 eV, the lowest energy that is looked at, so no onset is given. A clear window, in which it stays under 1 just above the plasmon, is looked for only where the plasmon lies under 5 eV.", "Between 0.5 and 5 eV, a small sphere of it in water absorbs with its most prominent peak at 1.74 eV, where its cross-section for each volume is 46 μm² per μm³ and ε is −3.2 + 4.0i. By 5 eV that cross-section has risen further, to 69. The sphere's plasmon needs ε₁ near −3.5 and a small ε₂."]}, "run_times": {"this_property": ["r²SCAN single point with independent-particle optics (4 atoms, 9×9×9 k-mesh, 68 bands, k·p interpolation between the k-points): 38 s on 4 vCPUs (Intel Xeon)."]}}